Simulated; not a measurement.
{"formula": "Cu2CdGeSe2S2", "space_group": "C2", "property": "point defect", "of": {"defect": "S vacancy"}, "method": {"name": "HSE06 supercell at one k-point, with the atoms held where r²SCAN left them after a search in PBEsol, and corrected for its size", "program": "VASP 6.6.1, with our DFT code for the band gap and the permittivities, and pydefect 0.10.1 for the correction", "known_error": "Seven anion vacancies' levels were 0.5 eV from measured ones on average."}, "notes": ["VASP then ran HSE06 on one of the defect's structures and on the perfect cell, with the atoms held. Those are the states that were stable in r²SCAN or might become so, and the hybrid hasn't tested any other charge. The valence-band top is the perfect cell's highest level, moved by r²SCAN's step from its k-point to the true top, and the gap of 1.2 eV is HSE06's by our DFT code.", "The remaining notes are on the crystal's structure and ground state.", "r²SCAN puts Cu's and Ag's filled d levels too high, so such a compound's gap is typically 0.6 to 1.1 eV too narrow, and can close."], "caution": "Some of these results are doubtful; see the notes after them.", "values": {"host_band_gap_eV": 1.2, "stable_charges": [0], "further_charges_may_be_stable": true, "transition_levels": []}, "structure": {"cell": {"a": 12.092, "b": 5.626, "c": 5.64, "beta": 117.02}, "sites": [["Cu", "4c", 0.2505, 0, 0.2798], ["Cd", "2a", 0, 0.4955, 0], ["Ge", "2b", 0, 0.015, 0.5], ["Se", "4c", 0.1381, 0.7775, 0.8663], ["S", "4c", 0.1313, 0.2344, 0.4021]], "relaxed_in": "r²SCAN", "starting_structure": "a calculated one from the Open Quantum Materials Database"}, "ground_state": {"method": "r²SCAN", "program": "our DFT code", "energy_above_hull_meV_per_atom": 12, "magnetic_order": "none"}, "notes_on_the_results": {"notes": ["Charges from +2 to 0 were calculated, in a supercell of 48 atoms whose images lie 10.4 Å apart. There, at one mean-value k-point, away from Γ, VASP relaxed six defect structures with PBEsol, and then, with r²SCAN, the best at each charge that the defect held. A relaxation stops, often at its first step in the second functional, once it is predicted to gain under 4 meV more in the first or 8 meV in the second, and that gain is counted. One that runs out of steps may have up to 50 meV left. The size correction (after Kumagai and Oba) uses a static permittivity of 11.2 to 11.5 by axis, from our DFT code's perturbation theory with r²SCAN. That functional gives this crystal a direct gap of only 0.44 eV, so the permittivity is a rough one, from a coarse k-mesh that avoids the points of high symmetry.", "The defect is neutral at every Fermi level, with no level found in the gap. No positive state was found to be stable in the gap. No negative state was found to be stable in the gap.", "Counting from the valence-band top, the study from r²SCAN's energies, in the same gap, has no level in the gap.", "At a charge of 0, its 2 nearest Cu (at first 2.28 Å away) move about 0.7 Å outwards, its nearest Ge (at first 2.27 Å away) moves about 0.35 Å inwards, and its nearest Cd (at first 2.56 Å away) moves about 0.5 Å inwards.", "No run was made at a negative charge, since the search stops where PBEsol shows no level of the defect's own for more electrons, so such a state isn't ruled out."]}, "run_times": {"this_property": ["Our DFT code, r²SCAN single point (8 atoms, 60 k-points): 11 s on 4 vCPUs (Intel Xeon 6975P-C).", "Our DFT code, HSE06 single point with band energies (8 atoms, 5×5×5 k-mesh, bands at 2 k-points): 2.0 min on 16 vCPUs (AMD EPYC).", "Our DFT code, r²SCAN single point with band energies (8 atoms, 5×5×5 k-mesh, bands at 4 k-points): 14 s on 4 vCPUs (AMD EPYC).", "Our DFT code, r²SCAN DFPT permittivity and Born charges with their ground state (8 atoms, 48 k-points): 1.8 min on 16 vCPUs (AMD EPYC).", "Our DFT code, r²SCAN DFPT Γ-point phonons with their ground state (8 atoms, 48 k-points): 12 min on 16 vCPUs (AMD EPYC).", "pydefect, finite-size charge corrections, 3 runs: 3 s each on 4 vCPUs, summing to 9 s.", "Its runs, timed or not, include those on the perfect crystal, and the semilocal search for the defect's structures."]}}